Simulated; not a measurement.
{"material": "amorphous Si₅₂Al₄₈ oxynitride with 8% N", "family": "silicate glasses and oxynitrides", "design": {"base": "Al", "second": "Si", "second_percent": 52, "third": null, "third_percent": 0, "fourth": null, "fourth_percent": 0, "nitrogen": 8}, "nominal_atomic_percent": {"Al": 17.83, "N": 5.03, "O": 57.83, "Si": 19.31}, "method": "One cell of this glass, which learned potentials quenched from the melt and DFT then relaxed. One cell's values scatter about the glass's. Springs kept the hot anions from pairing. So fast a quench leaves more disorder than a real glass has, and the composition may really crystallise or unmix. VASP then calculated the cells in r²SCAN+rVV10 at one k-point, without spin. A cell counts as relaxed if no force is over 0.15 eV/Å. A learned potential proposes how the ions follow a strain or a field, and directions in which it slides are pinned. That can leave one cell's modulus a fifth too high. The moduli are Voigt's averages, an upper bound. Neighbours are counted within 1.32 times the cation's usual distance to its three nearest anions, and their means are over the cations. The mean bond length averages each kind of bond's median. The formation energy is from the elements' crystals and molecules, whose runs had their own cutoff and k-meshes, with no correction. The electrons' responses are plain r²SCAN's. The spectrum is of independent electrons on a finer mesh, with the empty bands raised by HSE06's shift. Tauc's line is fitted where α is 30,000 to 200,000 per cm, and no gap is given where it ends well below the cells' lowest transitions. The index is at 633 nm, from ε∞ in a finite field, with that spectrum's dispersion.", "check_against_measurements": {"summary": "Against measurements on dense films and bulk glasses of oxides and oxynitrides, this method's mean error, and its root-mean-square error in a change, were: density 1% low and 5% (45 cases); Young's modulus 18% low and 21% (29 cases); index 1% high and 3% (34 cases); dielectric constant κ 3% low and 37% (76 cases); Tauc gap 13% low and 23% (31 cases, and 1 with no value). Over amorphous materials of all sorts, they were 1% high and 2% for 50 bond lengths, and 1% high and 13% for 53 coordination numbers. No formation energy or thermal conductivity was compared.", "properties": {"density": {"bar": "met", "least_change_taken_as_resolved": "12%"}, "Young's modulus": {"bar": "missed, with an error in a change of 21% (23% among films), against a bar of 11% and 64% for predicting no change", "least_change_taken_as_resolved": "26%"}, "refractive index": {"bar": "missed, with an error in a change of 4.1% among films, against a bar of 3.5% and 19% for predicting no change", "least_change_taken_as_resolved": "7%"}, "dielectric constant κ": {"bar": "missed, with an error in a change of 37% (45% among films), against a bar of 15% and 90% for predicting no change", "least_change_taken_as_resolved": "57%"}, "Tauc gap": {"bar": "missed, with an error in a change of 23%, against a bar of 9% and 39% for predicting no change", "least_change_taken_as_resolved": "26%"}, "mean bond length": {"bar": "missed, with an error in a change of 2.7% among films, against a bar of 2% and 22% for predicting no change", "least_change_taken_as_resolved": "4%"}, "mean coordination number": {"bar": "missed, with an error in a change of 13% (15% among films), against a bar of 10% and 69% for predicting no change", "least_change_taken_as_resolved": "17%"}}}, "atoms_in_the_cell": {"Al": 17, "N": 5, "O": 56, "Si": 19}, "density_g_per_cm3": 2.627, "youngs_modulus_gpa": 109.791, "mean_coordination": 4.167, "mean_bond_length_angstrom": 1.73, "formation_energy_ev_per_atom": -2.852, "static_dielectric_constant": 5.613, "refractive_index": 1.592, "tauc_gap_ev": 5.823, "bulk_modulus_gpa": 64.909, "shear_modulus_gpa": 45.067, "electronic_dielectric_constant": 2.497, "hse06_gap_between_levels_at_gamma_ev": 4.625, "failures": [], "structure_from_the_learned_potential": {"cubic_cell_side_angstrom": 10.757, "positions_angstrom": {"Al": [[2.413, 8.35, 2.132], [10.528, 0.579, 4.303], [9.829, 9.243, 2.451], [4.079, 5.659, 1.658], [4.318, 0.003, 6.528], [2.988, 6.126, 4.486], [1.217, 5.856, 9.218], [7.036, 1.154, 8.075], [7.849, 2.845, 0.24], [3.328, 10.424, 9.657], [8.482, 9.499, 8.689], [6.524, 10.752, 0.183], [2.747, 3.558, 2.417], [2.672, 3.733, 10.07], [0.326, 9.647, 0.166], [5.9, 3.711, 6.259], [6.58, 6.479, 8.874]], "N": [[5.736, 5.981, 2.406], [9.596, 2.823, 0.775], [6.387, 7.012, 7.079], [2.751, 4.968, 5.889], [2.986, 5.222, 2.996]], "O": [[4.681, 9.112, 6.295], [4.928, 4.476, 7.534], [1.285, 3.043, 1.664], [7.064, 9.096, 0.87], [3.35, 9.808, 2.104], [7.184, 2.762, 7.02], [3.605, 1.566, 2.463], [0.934, 4.361, 10.249], [9.158, 7.713, 1.609], [2.611, 4.843, 8.627], [3.06, 0.16, 7.911], [1.728, 10.287, 10.259], [2.756, 2.144, 9.429], [9.433, 8.716, 7.473], [8.781, 0.532, 7.857], [2.482, 2.447, 6.747], [10.362, 6.859, 3.677], [7.576, 7.953, 9.341], [8.206, 9.687, 3.099], [5.002, 6.453, 9.826], [1.334, 0.524, 3.572], [10.625, 5.385, 1.468], [9.571, 3.086, 7.802], [7.254, 7.153, 4.524], [5.862, 0.073, 2.154], [4.174, 8.924, 9.704], [6.799, 3.98, 0.94], [10.549, 9.389, 4.11], [5.681, 8.553, 3.169], [9.002, 6.366, 6.322], [10.673, 6.444, 8.324], [2.217, 7.118, 9.801], [0.598, 1.25, 8.201], [7.482, 2.522, 9.338], [0.749, 8.656, 1.612], [4.669, 3.043, 5.259], [7.767, 1.16, 0.916], [3.532, 7.313, 1.112], [2.066, 7.748, 3.895], [7.061, 10.541, 9.316], [2.4, 2.777, 4.163], [7.675, 5.045, 8.614], [9.423, 1.383, 3.218], [3.696, 6.913, 7.324], [9.474, 9.002, 10.249], [10.105, 10.687, 1.298], [6.959, 4.842, 5.514], [4.65, 0.437, 0.109], [3.608, 4.147, 0.732], [4.649, 6.896, 4.867], [3.598, 0.468, 4.999], [10.31, 1.271, 5.832], [7.555, 6.41, 0.36], [5.586, 0.828, 7.269], [0.543, 7.613, 6.035], [8.346, 5.391, 2.632]], "Si": [[8.182, 7.952, 0.139], [2.17, 1.554, 8.042], [9.995, 1.536, 7.363], [3.757, 7.457, 10.157], [7.439, 6.306, 5.928], [2.731, 1.154, 3.888], [8.053, 3.579, 8.149], [0.16, 3.868, 0.895], [9.327, 1.35, 1.631], [5.874, 7.027, 3.708], [9.649, 6.273, 2.37], [7.079, 5.404, 1.596], [4.933, 7.59, 6.499], [3.124, 3.357, 5.546], [10.067, 7.299, 7.11], [4.27, 0.261, 1.714], [6.771, 9.492, 2.509], [0.509, 7.947, 4.483], [3.557, 5.285, 7.357]]}}, "structure_relaxed_by_dft": {"cubic_cell_side_angstrom": 10.737, "positions_angstrom": {"Al": [[2.409, 8.336, 2.128], [10.496, 0.579, 4.291], [9.811, 9.219, 2.448], [4.073, 5.644, 1.659], [4.297, 0.005, 6.513], [2.977, 6.117, 4.485], [1.22, 5.844, 9.21], [7.018, 1.151, 8.05], [7.819, 2.835, 0.236], [3.332, 10.393, 9.636], [8.458, 9.479, 8.669], [6.502, 10.729, 0.173], [2.746, 3.545, 2.411], [2.675, 3.725, 10.055], [0.329, 9.625, 0.163], [5.888, 3.693, 6.225], [6.575, 6.464, 8.866]], "N": [[5.727, 5.968, 2.411], [9.571, 2.815, 0.758], [6.385, 7.002, 7.068], [2.731, 4.964, 5.889], [2.981, 5.21, 2.997]], "O": [[4.675, 9.099, 6.276], [4.92, 4.448, 7.509], [1.289, 3.026, 1.652], [7.044, 9.078, 0.869], [3.334, 9.801, 2.104], [7.179, 2.758, 6.99], [3.594, 1.584, 2.459], [0.935, 4.345, 10.223], [9.136, 7.694, 1.61], [2.618, 4.838, 8.624], [3.054, 0.148, 7.895], [1.741, 10.259, 10.249], [2.765, 2.136, 9.416], [9.41, 8.705, 7.45], [8.763, 0.532, 7.84], [2.473, 2.44, 6.739], [10.354, 6.845, 3.672], [7.555, 7.941, 9.324], [8.194, 9.673, 3.092], [5.006, 6.427, 9.818], [1.315, 0.519, 3.542], [10.606, 5.374, 1.455], [9.561, 3.086, 7.787], [7.25, 7.155, 4.514], [5.844, 0.081, 2.148], [4.195, 8.905, 9.691], [6.77, 3.965, 0.941], [10.525, 9.373, 4.114], [5.659, 8.542, 3.164], [8.998, 6.345, 6.307], [10.649, 6.442, 8.33], [2.221, 7.107, 9.792], [0.597, 1.238, 8.198], [7.461, 2.513, 9.309], [0.744, 8.635, 1.614], [4.646, 3.047, 5.224], [7.746, 1.149, 0.901], [3.535, 7.305, 1.12], [2.07, 7.738, 3.889], [7.038, 10.519, 9.285], [2.364, 2.772, 4.157], [7.669, 5.04, 8.598], [9.396, 1.387, 3.207], [3.7, 6.903, 7.328], [9.458, 8.985, 10.228], [10.083, 10.662, 1.288], [6.938, 4.839, 5.489], [4.634, 0.443, 0.1], [3.609, 4.139, 0.736], [4.64, 6.881, 4.866], [3.575, 0.464, 4.986], [10.306, 1.274, 5.821], [7.548, 6.388, 0.355], [5.562, 0.847, 7.245], [0.558, 7.592, 6.034], [8.332, 5.371, 2.635]], "Si": [[8.165, 7.937, 0.14], [2.169, 1.546, 8.034], [9.981, 1.535, 7.352], [3.767, 7.44, 10.146], [7.433, 6.297, 5.915], [2.707, 1.154, 3.875], [8.038, 3.573, 8.127], [0.158, 3.853, 0.887], [9.305, 1.348, 1.618], [5.865, 7.018, 3.706], [9.632, 6.258, 2.367], [7.064, 5.388, 1.597], [4.931, 7.578, 6.492], [3.098, 3.355, 5.532], [10.052, 7.286, 7.103], [4.255, 0.274, 1.71], [6.754, 9.481, 2.509], [0.516, 7.936, 4.483], [3.554, 5.273, 7.347]]}}, "run_times": ["melt and quench on the learned potential PET-MAD-S 1.6 (with VASP's single points, to correct its pressure), 6 runs (97 to 102 atoms): 4,628 to 7,487 s each on 4 vCPUs (AMD EPYC).", "r²SCAN+rVV10 relaxation in VASP, 6 runs (97 to 102 atoms): 222 to 410 s each on 16 vCPUs (AMD EPYC, Intel Xeon).", "r²SCAN response to a field in VASP, 4 runs (97 to 102 atoms): 711 to 1,221 s each on 16 vCPUs (AMD EPYC, Intel Xeon).", "r²SCAN response to a field in VASP (again, by damped steps, as the Born charges had missed their sum rule), 2 runs (97 to 102 atoms): 886 to 1,601 s each on 16 vCPUs (AMD EPYC).", "r²SCAN+rVV10 force constants in VASP, 4 runs (97 to 102 atoms): 492 to 578 s each on 16 vCPUs (AMD EPYC).", "r²SCAN+rVV10 elastic constants in VASP, 5 runs (97 to 102 atoms): 504 to 928 s each on 16 vCPUs (AMD EPYC, Intel Xeon).", "HSE06 levels in VASP, 4 runs (97 to 102 atoms): 73 to 162 s each on 16 vCPUs (AMD EPYC, Intel Xeon).", "r²SCAN optical spectrum in VASP, 4 runs (97 to 102 atoms): 435 to 549 s each on 16 vCPUs (AMD EPYC).", "r²SCAN+rVV10 elastic constants in VASP, with no result: 918 s on 16 vCPUs (Intel Xeon)."]}